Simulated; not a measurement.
{"formula": "Y2SnSi", "space_group": "P2_1/m", "property": "orbital make-up of the electronic states", "method": {"name": "r²SCAN, with Löwdin's projections of the states", "program": "our DFT code", "known_error": "In our tests on 61 crystals, our DFT code and VASP agreed within 0.05 eV on a centre and 1 point on a share nine times in ten, but another choice of orbitals often changes a share by 10 to 60% of itself, and typically moves a centre by 0.1 eV, or by 0.3 for an early metal's d and 0.7 for a metal's p."}, "notes": ["Our DFT code projects the states on free atoms' orbitals, made orthogonal by Löwdin's method, and our own script averages over energy, so counts and shares are approximate.", "A shell's centre is the mean energy of the middle 80% of its filled states, over all its element's atoms, and its marks are the means around their 10% and 90% points. Its count includes its share of the bonds, so a formally empty shell has one too.", "Energies are from the Fermi level, and states are counted down to −17 eV. A shell may have gaps between its marks, so its centre is a mean and needn't be a level. Weight in a distant band can pull a mark far out, and the centre too.", "Densities of states are of both spins, and are converged to about 5%, except beside narrow peaks and in dips. Those at the Fermi level are averaged over about 0.1 eV, so beside a steep edge they take in its tail.", "The rest of the states lies in shells that aren't named, such as most elements' outer s, or in no orbital, as between the atoms. Most metals' empty p shells aren't projected on, so their neighbours' counts and shares take in part of that weight.", "The d shell of Y is wide enough to take in part of the neighbours' states, so its weight in the filled states and at the Fermi level can be too high.", "These states are calculated without spin–orbit coupling, which would split Sn 5p."], "structure": {"cell": {"a": 5.967, "b": 4.041, "c": 8.592, "beta": 107.78}, "sites": [["Y", "2e", 0.1916, 0.25, 0.4201], ["Y", "2e", 0.7252, 0.25, 0.9402], ["Sn", "2e", 0.622, 0.25, 0.2908], ["Si", "2e", 0.118, 0.25, 0.7945]], "relaxed_in": "r²SCAN", "starting_structure": "a calculated one from the Alexandria database"}, "values": {"filled_shells": {"Y 4d": {"electrons_per_atom": 2.2, "centre_eV": -2.01, "lower_mark_eV": -6.5, "upper_mark_eV": -0.3}, "Sn 5s": {"electrons_per_atom": 1.3, "centre_eV": -7.86, "lower_mark_eV": -9.8, "upper_mark_eV": -4.8}, "Sn 5p": {"electrons_per_atom": 2.9, "centre_eV": -2.72, "lower_mark_eV": -5.9, "upper_mark_eV": -1.1}, "Si 3p": {"electrons_per_atom": 3.0, "centre_eV": -2.68, "lower_mark_eV": -5.5, "upper_mark_eV": -1.2}}, "states_at_the_fermi_level_per_eV_per_atom": 0.46, "mean_states_per_eV_per_atom_in_ranges_from_the_fermi_level": {"−1.5 to 0 eV": 0.46, "−0.3 to 0 eV": 0.48, "0 to 0.3 eV": 0.5, "0 to 1.5 eV": 0.47}, "shares_at_the_fermi_level_percent": {"Y 4d": 75, "Sn 5p": 11, "Si 3p": 9, "the rest": 5}, "states_at_the_fermi_level_per_eV_per_atom_of_its_element": {"Y 4d": 0.69, "Sn 5s": 0.005, "Sn 5p": 0.2, "Si 3p": 0.17}}, "ground_state": {"method": "r²SCAN", "program": "our DFT code", "energy_above_hull_meV_per_atom": 44, "magnetic_order": "none"}, "notes_on_the_results": {"notes": ["Within 1.5 eV of the Fermi level the density of states, per eV and atom and averaged over about 0.1 eV, is highest (0.69) at −0.70 eV. Within 1.5 eV of the Fermi level it is lowest (0.24) at −1.30 eV."]}, "run_times": {"this_property": ["Our DFT code, r²SCAN single point with density of states (8 atoms, 270 k-points, 1,536-point k-mesh for the density of states): 29 s on 16 vCPUs (AMD EPYC)."]}}